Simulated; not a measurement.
{"defect": "a vacancy of Ga", "place": "5.8 Å into the Al₀.₂₅Ga₀.₇₅N from interface 1, the metal face, (0001), of Al₀.₂₅Ga₀.₇₅N under SiO₂", "stack": "SiO₂ on the polar faces of Al₀.₂₅Ga₀.₇₅N", "series": ["the Ga vacancy in a stack of SiO₂ on the polar faces of Al₀.₂₅Ga₀.₇₅N, by its depth at interface 1, the metal face, (0001), of Al₀.₂₅Ga₀.₇₅N under SiO₂"], "model": "The clean cell has 266 atoms and is 11.5 × 11.5 Å in the plane. It repeats 12 Å of Al₀.₂₅Ga₀.₇₅N and 13 Å of amorphous SiO₂, with no vacuum. In the plane the Al₀.₂₅Ga₀.₇₅N has r²SCAN's lattice constant of GaN (a = 3.184 Å). About a quarter of each plane's cations are Al, at random, but its band edges are an ordered alloy's. The film is one small, fully bonded network of about 2.3 g/cm³, which stands in for the glass. Interface 1 has nine Ga–O and three Al–O bonds to the film. Interface 2 has seven N–Si and four N–Ga bonds to the film, with four Ga atoms in the film beside it. Both faces' bonding was chosen by counting electrons, to fill every bond and to offset the crystal's polarisation. The cell has one threefold Al atom and three threefold O atoms. The cell began with the bonds of a model of SiO₂ on the polar faces of GaN. That is one of 48 networks that were annealed by switching bonds under a model of springs, with six H atoms on chosen sorts of site. The learned potential PET-MAD relaxed the lowest, and r²SCAN chose among eight for a low energy, a clean gap, a small field in the channel and a usual density. The cell was aged until 47 anneals and pushes with PET-MAD proposed nothing that r²SCAN put 0.01 eV lower. r²SCAN then relaxed its atoms and its period. A real interface has many local structures, and this is only one.", "method": "Plane-wave PAW DFT in our DFT code, with waves that fade out about a cutoff of 510 eV and end at 561, the one k-point (¼, ¼, ¼) and 0.01 eV of Gaussian smearing. The meta-GGA r²SCAN and the screened hybrid HSE06 each relaxed all the atoms, at a fixed lattice. The learned potential PET-MAD, which knows no charge, relaxed 86 starts near this site and proposed 28 forms. Rough neutral single points, and then the relaxed states' orbitals, suggested which charges could be stable with the Fermi level between about -0.2 and 4.0 eV on HSE06's scale below. No charge past ±4 was tried, nor past ±2 in a cell that differs from the clean one only by an O atom or an added H. r²SCAN relaxed the likeliest forms, and some that were built by rule, with the charge +4, +3, +2, +1, 0, −1, −2 or −3. In each charge that it held, it also relaxed any new form among the lowest two that another learned potential found from those forms and 32 or more distortions. That search had two rounds, whose starts and forms are counted together, repeats included. The second had more and other distortions, and handed up to twice as many forms to r²SCAN. In the end, in the model of the images, one Gaussian and its dipole were replaced, unless that gave a lower energy, by three Gaussian charges of either sign, at the defect's centre and 4 Å above and below it, which add up to its own and are fitted to the far atoms' potential. The forms were then ranked again. HSE06 relaxed the lowest of them and further starts, with the charge +4, +3, +2, +1, 0, −1, −2 or −3. Each charge's lowest state was then solved again, in every functional, with a free spin and a search for lower electronic states. A charge counts only if it stays at the defect. Its periodic images are removed by this study's own solution of Komsa and Pasquarello's model, with a Gaussian charge and a fitted dipole between layers of calculated permittivity, lined up at the far atoms. As a check, HSE06 relaxed each state again in a cell of twice the area, without that search. A layer's band edges are calculated apart, in the same functional on a k-mesh, and lined up by the potential at its inner atoms. They are the bulk material's, and lack a thin layer's confinement, though a monolayer's are those of the lone sheet. A crystal's have r²SCAN's shift from spin–orbit coupling, which nothing else has, and a glass's lie in the tails of its bands. No energy has vibrations or temperature.", "known_errors": "Against 10 measured levels of dangling bonds at Si and SiC under SiO₂, HSE06 was 0.58 eV off on average (28% of the gap). That failed our check, as it did no better between like cases than predicting no change. On Si its +1/0 levels were on average 0.31 eV too low (28%), and its 0/−1 levels 0.13 eV too high (12%). On SiC those of a C adatom over a second-layer C, which may not be the measured centre, were 2.01 eV too high (62%). On the hollow site, which was tried afterwards, its +1/0 level was 0.43 eV too low (13%), and its 0/−1 level 0.92 eV too high (28%). Against 46 measured levels of main-group defects in bulk crystals, placed in the middle of such stacks' channels, HSE06 gave a value for 43, and was 0.13 eV off on average (7% of the gap). That missed our marks, but beat predicting no change between like cases. Against 24 measured levels of transition metals placed likewise, HSE06 was 0.18 eV off on average (13% of the gap). That passed our check. Against 9 measured levels in insulators, which are less surely assigned, HSE06 gave a value for 7, and was 0.54 eV off on average (8% of the insulator's calculated gap), mostly too low. That missed our marks, but beat predicting no change between like cases. Against 36 measured valence offsets at insulators, HSE06 was 0.73 eV off on average (36% of their size), mostly too low. That missed our marks, but beat predicting no change between like cases. HSE06's isotropic hyperfine couplings were a median of 22% from 9 measured ones. That missed our marks, but beat predicting no change between like cases. This stack's HSE06 barrier for holes from Al₀.₂₅Ga₀.₇₅N into amorphous SiO₂, at its (0001) face, is 2.27 eV (70%) under one laboratory's measurement. A 4×4 k-mesh moved r²SCAN's formation energies of seven defects by up to 0.03 eV (about 1%) in a stack on Si that is 12 Å wide, and a Si vacancy's by 0.18 eV (about 5%) in one of 11 Å. The search for forms had one round unless the method says two, and it can miss a lower one, above all in a glass. After one round, a harder search put some charge over 0.1 eV lower in r²SCAN in 18 of 70 random defects, by 0.55 eV on average (19% of those formation energies) and up to 1.3. After two, a third round did so in 8 of 50 others, by 0.47 eV on average (23% of those formation energies) and up to 1.0. A state with fewer than two unpaired electrons had our DFT code's light search for lower electronic states, and its standard one lowered none of 180 such states. In 139 defects, VASP's r²SCAN levels on the same structures differed by 0.02 eV on average (0.8% of the first layer's HSE06 gap).", "notes": ["In HSE06's charge +4, +3 and +2 a neighbouring N has moved into the vacant site and left its own, which makes another defect. So a level between such a charge and another joins two different defects.", "In HSE06 these atoms have left their sites in the clean stack, by up to 2.7 Å: in charge +3, N73. The energies and levels of such a charge include that rearrangement.", "In charge +4 the atoms ended in different forms in HSE06 and r²SCAN, so part of their difference is one of structure.", "A cell of twice the area moves HSE06's energy of charge +4 by -0.20 eV and −3 by -0.16 eV, so the values aren't converged to better than that.", "HSE06's charge +1 has opposed spins, and is a broken-symmetry state.", "At a level outside the gap of Al₀.₂₅Ga₀.₇₅N, one of the two charges would in time give its carrier to those bands. It stays at the defect here, since this thin cell's gap is wider or its own atoms hold it."], "conventions": "Edges, levels and orbitals count from each functional's own valence edge of Al₀.₂₅Ga₀.₇₅N, where that layer comes nearest to the defect. A formation energy has the Fermi level there, and exchanges atoms with α-Ga. A solid element has its r²SCAN structure, a dense k-mesh, and no spin unless it's Cr, Mn, Fe, Co or Ni. A hybrid's energy for a metal is a doubtful zero, as the program often warned there of an unstable state, and its search lowered Co and Ni by 0.1 to 0.3 eV an atom. Atoms keep their numbers in the clean stack. The near atoms' places count from the defect's centre, with z across the layers. Each is at its periodic image nearest that, so a bond may cross the cell's edge. An IAO charge is an atom's charge in our DFT code's intrinsic atomic orbitals. A distortion includes any shift of whole layers against each other, which so small a cell can exaggerate.", "the_site_in_the_clean_stack_in_HSE06": {"atoms": [{"atom": "Ga87", "bonds_angstrom": ["N 1.956", "N 1.957", "N 1.959", "N 1.965"], "bond_angles_degrees": [108.4, 109.3, 109.5, 109.6, 109.9, 110.1], "iao_charge": 0.85}], "distances_between_its_neighbours_angstrom": [3.18, 3.19, 3.2, 3.2, 3.2, 3.22]}, "band_edges_eV": {"HSE06": {"Al₀.₂₅Ga₀.₇₅N": {"valence": 0.0, "conduction": 3.72}, "amorphous SiO₂": {"valence": -0.89, "conduction": 6.58}}, "HISS": {"Al₀.₂₅Ga₀.₇₅N": {"valence": 0.0, "conduction": 4.6}, "amorphous SiO₂": {"valence": -1.17, "conduction": 7.37}}, "TASK": {"Al₀.₂₅Ga₀.₇₅N": {"valence": 0.0, "conduction": 3.68}, "amorphous SiO₂": {"valence": -0.79, "conduction": 7.71}}, "r²SCAN": {"Al₀.₂₅Ga₀.₇₅N": {"valence": 0.0, "conduction": 2.9}, "amorphous SiO₂": {"valence": -0.66, "conduction": 5.71}}, "G₀W₀ from HSE06, in the bulk crystal, on HSE06's scale, with no like correction to the defect's levels": {"known_error": "G₀W₀'s edges aren't shown to be better than the hybrids'. It has no vertex terms or vibrations, its gap of Si is 1.41 eV, or 26% over the 1.12 measured at room temperature, and a start from r²SCAN made seven crystals' gaps 6 to 15% narrower.", "Al₀.₂₅Ga₀.₇₅N": {"valence": -0.83, "conduction": 3.65}}}, "lowest held charges as the Fermi level rises through the gap of Al₀.₂₅Ga₀.₇₅N": {"HSE06": ["+3", "+1", "0", "−1", "−2", "−3"], "HISS": ["+4", "+3", "+1", "0", "−1", "−2", "−3"], "TASK": ["+3", "+1", "0", "−1", "−2", "−3"], "r²SCAN": ["+3", "+1", "0", "−1", "−2", "−3"]}, "charge_transition_levels": [{"charges": "+4/+3", "eV": {"HSE06": -0.07, "HISS": 0.44, "TASK": -0.64, "r²SCAN": -0.58}, "against Al₀.₂₅Ga₀.₇₅N": {"under the valence edge": ["HSE06", "TASK", "r²SCAN"], "in the gap": ["HISS"]}, "in_HSE06": {"both_charges_can_be_the_lowest": true, "mass_weighted_distortion_angstrom_root_u": 15.8, "note": "The two charges differ in their bonds, so the distortion and any relaxation energy include that rebonding, which may have a barrier.", "from the edges of Al₀.₂₅Ga₀.₇₅N, eV": {"over_valence": -0.07, "under_conduction": 3.78}, "from the edges of amorphous SiO₂, eV": {"over_valence": 0.83, "under_conduction": 6.64}, "at the fixed atoms of charge +4": {"vertical_level_eV": 0.8, "relaxation_energy_eV": 0.86}, "at the fixed atoms of charge +3": {"vertical_level_eV": -0.76, "relaxation_energy_eV": 0.7}, "eV in a cell of twice the area": 0.04}}, {"charges": "+3/+2", "eV": {"HSE06": 0.97, "HISS": 1.46, "TASK": 0.88, "r²SCAN": 0.47}, "against Al₀.₂₅Ga₀.₇₅N": {"in the gap": ["HSE06", "HISS", "TASK", "r²SCAN"]}, "in_HSE06": {"both_charges_can_be_the_lowest": false, "mass_weighted_distortion_angstrom_root_u": 10.3, "note": "The two charges differ in their bonds, so the distortion and any relaxation energy include that rebonding, which may have a barrier.", "from the edges of Al₀.₂₅Ga₀.₇₅N, eV": {"over_valence": 0.97, "under_conduction": 2.75}, "from the edges of amorphous SiO₂, eV": {"over_valence": 1.86, "under_conduction": 5.61}, "at the fixed atoms of charge +3": {"vertical_level_eV": 2.15, "relaxation_energy_eV": 1.19}, "at the fixed atoms of charge +2": {"vertical_level_eV": -0.33, "relaxation_energy_eV": 1.29}, "eV in a cell of twice the area": 1.02}}, {"charges": "+3/+1", "eV": {"HSE06": 0.83, "HISS": 0.91, "TASK": 0.04, "r²SCAN": 0.04}, "against Al₀.₂₅Ga₀.₇₅N": {"in the gap": ["HSE06", "HISS", "TASK", "r²SCAN"]}, "in_HSE06": {"both_charges_can_be_the_lowest": true, "mass_weighted_distortion_angstrom_root_u": 11.6, "note": "The two charges differ in their bonds, so the distortion and any relaxation energy include that rebonding, which may have a barrier.", "from the edges of Al₀.₂₅Ga₀.₇₅N, eV": {"over_valence": 0.83, "under_conduction": 2.88}, "from the edges of amorphous SiO₂, eV": {"over_valence": 1.73, "under_conduction": 5.74}, "eV in a cell of twice the area": 0.87}}, {"charges": "+2/+1", "eV": {"HSE06": 0.7, "HISS": 0.36, "TASK": -0.79, "r²SCAN": -0.38}, "against Al₀.₂₅Ga₀.₇₅N": {"in the gap": ["HSE06", "HISS"], "under the valence edge": ["TASK", "r²SCAN"]}, "in_HSE06": {"both_charges_can_be_the_lowest": false, "mass_weighted_distortion_angstrom_root_u": 12.6, "note": "The two charges differ in their bonds, so the distortion and any relaxation energy include that rebonding, which may have a barrier.", "from the edges of Al₀.₂₅Ga₀.₇₅N, eV": {"over_valence": 0.7, "under_conduction": 3.02}, "from the edges of amorphous SiO₂, eV": {"over_valence": 1.6, "under_conduction": 5.87}, "at the fixed atoms of charge +2": {"vertical_level_eV": 2.24, "relaxation_energy_eV": 1.54}, "eV in a cell of twice the area": 0.72}}, {"charges": "+1/0", "eV": {"HSE06": 0.84, "HISS": 1.38, "TASK": 0.22, "r²SCAN": 0.21}, "against Al₀.₂₅Ga₀.₇₅N": {"in the gap": ["HSE06", "HISS", "TASK", "r²SCAN"]}, "in_HSE06": {"both_charges_can_be_the_lowest": true, "mass_weighted_distortion_angstrom_root_u": 1.8, "from the edges of Al₀.₂₅Ga₀.₇₅N, eV": {"over_valence": 0.84, "under_conduction": 2.88}, "from the edges of amorphous SiO₂, eV": {"over_valence": 1.74, "under_conduction": 5.73}, "at the fixed atoms of charge +1": {"vertical_level_eV": 1.28, "relaxation_energy_eV": 0.44}, "at the fixed atoms of charge 0": {"vertical_level_eV": 0.25, "relaxation_energy_eV": 0.59}, "eV in a cell of twice the area": 0.85}}, {"charges": "0/−1", "eV": {"HSE06": 1.55, "HISS": 1.95, "TASK": 1.02, "r²SCAN": 1.09}, "against Al₀.₂₅Ga₀.₇₅N": {"in the gap": ["HSE06", "HISS", "TASK", "r²SCAN"]}, "in_HSE06": {"both_charges_can_be_the_lowest": true, "from the edges of Al₀.₂₅Ga₀.₇₅N, eV": {"over_valence": 1.55, "under_conduction": 2.17}, "from the edges of amorphous SiO₂, eV": {"over_valence": 2.44, "under_conduction": 5.03}, "at the fixed atoms of charge 0": {"vertical_level_eV": 2.1, "relaxation_energy_eV": 0.55}, "at the fixed atoms of charge −1": {"vertical_level_eV": 0.98, "relaxation_energy_eV": 0.57}, "eV in a cell of twice the area": 1.55}}, {"charges": "−1/−2", "eV": {"HSE06": 2.14, "HISS": 2.58, "TASK": 1.64, "r²SCAN": 1.64}, "against Al₀.₂₅Ga₀.₇₅N": {"in the gap": ["HSE06", "HISS", "TASK", "r²SCAN"]}, "in_HSE06": {"both_charges_can_be_the_lowest": true, "mass_weighted_distortion_angstrom_root_u": 3.6, "from the edges of Al₀.₂₅Ga₀.₇₅N, eV": {"over_valence": 2.14, "under_conduction": 1.58}, "from the edges of amorphous SiO₂, eV": {"over_valence": 3.03, "under_conduction": 4.44}, "at the fixed atoms of charge −1": {"vertical_level_eV": 2.75, "relaxation_energy_eV": 0.61}, "at the fixed atoms of charge −2": {"vertical_level_eV": 1.48, "relaxation_energy_eV": 0.66}, "eV in a cell of twice the area": 2.1}}, {"charges": "−2/−3", "eV": {"HSE06": 2.53, "HISS": 2.99, "TASK": 2.04, "r²SCAN": 2.08}, "against Al₀.₂₅Ga₀.₇₅N": {"in the gap": ["HSE06", "HISS", "TASK", "r²SCAN"]}, "in_HSE06": {"both_charges_can_be_the_lowest": true, "mass_weighted_distortion_angstrom_root_u": 2.6, "from the edges of Al₀.₂₅Ga₀.₇₅N, eV": {"over_valence": 2.53, "under_conduction": 1.19}, "from the edges of amorphous SiO₂, eV": {"over_valence": 3.42, "under_conduction": 4.05}, "at the fixed atoms of charge −2": {"vertical_level_eV": 3.2, "relaxation_energy_eV": 0.67}, "at the fixed atoms of charge −3": {"vertical_level_eV": 1.9, "relaxation_energy_eV": 0.63}, "eV in a cell of twice the area": 2.42}}], "U = E(q+1) + E(q−1) − 2E(q), in eV, by q": {"+3": {"HSE06": 1.03, "HISS": 1.02, "TASK": 1.52, "r²SCAN": 1.05}, "+2": {"HSE06": -0.26, "HISS": -1.1, "TASK": -1.67, "r²SCAN": -0.85}, "+1": {"HSE06": 0.14, "HISS": 1.02, "TASK": 1.01, "r²SCAN": 0.59}, "0": {"HSE06": 0.7, "HISS": 0.57, "TASK": 0.8, "r²SCAN": 0.88}, "−1": {"HSE06": 0.59, "HISS": 0.63, "TASK": 0.63, "r²SCAN": 0.55}, "−2": {"HSE06": 0.39, "HISS": 0.41, "TASK": 0.4, "r²SCAN": 0.44}}, "charge_states": [{"charge": "+4", "formation_energy_eV": {"HSE06": 5.32, "HISS": 4.26, "r²SCAN": 7.67}, "in_HSE06": {"net_spin_moment_mu_B": 1, "atoms": [{"atom": "N73", "bonds_angstrom": {"Ga89": 1.916, "Ga86": 1.932, "Ga58": 1.947}, "bond_angles_degrees": [114.7, 115.9, 116.6], "iao_charge": -0.58, "iao_charge_in_the_clean_stack": -0.85}, {"atom": "N74", "bonds_angstrom": {"N102": 1.257, "N71": 1.413}, "bond_angles_degrees": [120.3], "iao_charge": 0.06, "iao_charge_in_the_clean_stack": -0.91}, {"atom": "N71", "bonds_angstrom": {"N74": 1.413, "Al84": 1.979, "Ga83": 2.051, "Al56": 2.128}, "bond_angles_degrees": [97.9, 103.7, 105.2, 107.3, 119.2, 121.7], "iao_charge": -0.6, "iao_charge_in_the_clean_stack": -0.96}, {"atom": "N102", "bonds_angstrom": {"N74": 1.257, "Al116": 2.041, "Ga119": 2.128}, "bond_angles_degrees": [108.9, 114.6, 124.4], "iao_charge": -0.37, "iao_charge_in_the_clean_stack": -0.91}, {"atom": "Ga59", "bonds_angstrom": {"N45": 1.883, "N34": 1.892, "N42": 1.906, "N14": 2.235}, "bond_angles_degrees": [88.3, 90.4, 92.4, 116.6, 121.3, 122.0], "iao_charge": 0.9, "iao_charge_in_the_clean_stack": 0.86}, {"atom": "Al79", "bonds_angstrom": {"N72": 1.814, "N67": 1.815, "N94": 1.817}, "bond_angles_degrees": [115.3, 116.4, 122.3], "iao_charge": 1.14, "iao_charge_in_the_clean_stack": 1.08}, {"atom": "Ga90", "bonds_angstrom": {"N69": 1.86, "N75": 1.86, "N105": 1.866}, "bond_angles_degrees": [115.3, 117.4, 121.3], "iao_charge": 0.92, "iao_charge_in_the_clean_stack": 0.86}, {"atom": "Ga118", "bonds_angstrom": {"N133": 1.856, "N101": 1.886, "N104": 1.891}, "bond_angles_degrees": [115.7, 119.0, 119.6], "iao_charge": 0.89, "iao_charge_in_the_clean_stack": 0.84}], "distances_across_the_defect_angstrom": {"N74–N102": 1.26, "N74–N71": 1.41, "N71–N102": 2.32, "N73–N74": 2.94, "N73–N71": 3.38, "N73–N102": 3.44}, "new_bonds_angstrom": {"N14–Ga59": 2.24, "Al30–O166": 2.23, "N71–N74": 1.41, "N74–N102": 1.26}, "broken_bonds_angstrom": {"Ga59–N74": 3.95, "N74–Al79": 3.09, "N74–Ga90": 3.84, "N102–Ga118": 2.97}, "largest_move_of_a_host_atom_angstrom": {"within 5 Å": 2.02, "beyond": 0.29}, "hirshfeld_spins": {"N73": 0.76}, "hyperfine_couplings_MHz": [{"atom": "Ga89", "isotope": "Ga-69", "isotropic": -112.1, "principal_values": [-114.2, -112.4, -109.8]}, {"atom": "N73", "isotope": "N-14", "isotropic": 33.6, "principal_values": [-5.8, -5.7, 112.2]}, {"atom": "Ga86", "isotope": "Ga-69", "isotropic": -108.5, "principal_values": [-110.5, -108.5, -106.4]}, {"atom": "Ga58", "isotope": "Ga-69", "isotropic": -99.4, "principal_values": [-105.1, -101.1, -91.9]}], "localised_orbitals": [{"eV": 0.65, "spin": "down", "filling": 0.0, "share_on_the_near_atoms": 0.83, "largest_shares": {"N73": 0.66}}, {"eV": 1.57, "spin": "up", "filling": 0.0, "share_on_the_near_atoms": 0.83, "largest_shares": {"N74": 0.32, "N102": 0.25, "N71": 0.07, "Ga118": 0.06}}, {"eV": 1.6, "spin": "down", "filling": 0.0, "share_on_the_near_atoms": 0.82, "largest_shares": {"N74": 0.3, "N102": 0.23, "N71": 0.07, "Ga118": 0.06}}], "included_correction_for_periodic_images_eV": 1.96, "near_atoms_angstrom": {"N74": [-0.59, 0.29, 0.2], "N102": [-0.49, 0.19, 1.45], "N71": [-1.62, -0.38, -0.49], "N73": [1.57, -1.45, -0.75], "Ga119": [0.45, 1.84, 2.4], "Ga83": [-2.15, -2.28, 0.09], "Al56": [-1.67, -0.47, -2.61], "Al84": [-3.11, 0.82, 0.02], "Ga86": [0.91, -3.09, 0.03], "N42": [0.04, -0.04, -3.25], "Ga58": [1.4, -1.29, -2.68], "Ga89": [3.22, -0.77, -0.04], "Al116": [-1.96, -0.53, 2.67], "Ga118": [1.6, -1.51, 2.71], "Al79": [-1.17, 3.32, 0.1], "Ga90": [2.64, 2.36, 0.0], "N105": [2.23, 2.24, 1.82], "N72": [-2.63, 2.53, -0.62], "N104": [3.11, -0.73, 1.9], "N101": [0.84, -3.07, 1.97], "N94": [-0.92, 3.11, 1.88], "Ga59": [0.56, 1.79, -3.26], "N75": [3.65, 0.98, -0.74], "N34": [-0.83, 3.07, -3.21], "N45": [2.37, 2.31, -3.29], "N67": [-0.43, 4.82, -0.61], "N133": [1.33, -1.28, 4.54], "N69": [2.7, 4.08, -0.69], "N14": [0.6, 1.78, -5.5]}}, "change of HSE06's formation energy in a cell of twice the area, eV": -0.2, "higher_forms_without_the_electronic_search": {"r²SCAN": [{"eV_higher": 0.06, "net_spin_moment_mu_B": 1, "new_bonds_angstrom": {"N14–Ga59": 2.29, "N73–N74": 1.41, "N74–N102": 1.27}, "broken_bonds_angstrom": {"Ga59–N74": 3.84, "N74–Al79": 3.82, "N74–Ga90": 3.07, "N102–Al116": 3.06}}, {"eV_higher": 0.33, "net_spin_moment_mu_B": 1, "new_bonds_angstrom": {"N14–Ga59": 2.27, "N73–N74": 1.14}, "broken_bonds_angstrom": {"Ga58–N73": 2.51, "Ga59–N74": 3.69, "N73–Ga89": 2.59, "N74–Al79": 3.78, "N74–Ga90": 3.28}}, {"eV_higher": 0.37, "net_spin_moment_mu_B": 1, "new_bonds_angstrom": {"N14–Ga59": 2.25, "N74–N102": 1.15}, "broken_bonds_angstrom": {"Ga59–N74": 3.01, "N74–Ga90": 2.5, "N102–Al116": 3.93, "N102–Ga118": 3.83, "N102–Ga119": 3.4}}]}}, {"charge": "+3", "formation_energy_eV": {"HSE06": 5.25, "HISS": 4.7, "r²SCAN": 7.09}, "in_HSE06": {"net_spin_moment_mu_B": 0, "atoms": [{"atom": "N73", "bonds_angstrom": {"N102": 1.252, "Ga119": 2.008, "Ga118": 2.122}, "bond_angles_degrees": [108.7, 117.8, 119.6], "iao_charge": -0.35, "iao_charge_in_the_clean_stack": -0.85}, {"atom": "N74", "bonds_angstrom": {"N102": 1.411, "Al79": 2.018, "Ga90": 2.052, "Ga59": 2.106}, "bond_angles_degrees": [97.2, 101.8, 103.6, 110.5, 116.9, 124.4], "iao_charge": -0.56, "iao_charge_in_the_clean_stack": -0.91}, {"atom": "N71", "bonds_angstrom": {"Al84": 1.807, "Al56": 1.824, "Ga83": 1.854}, "bond_angles_degrees": [111.2, 113.5, 116.5], "iao_charge": -1.06, "iao_charge_in_the_clean_stack": -0.96}, {"atom": "N102", "bonds_angstrom": {"N73": 1.252, "N74": 1.411}, "bond_angles_degrees": [119.0], "iao_charge": 0.09, "iao_charge_in_the_clean_stack": -0.91}, {"atom": "Ga58", "bonds_angstrom": {"N41": 1.863, "N42": 1.866, "N44": 1.873}, "bond_angles_degrees": [116.4, 119.3, 119.5], "iao_charge": 0.88, "iao_charge_in_the_clean_stack": 0.84}, {"atom": "Ga86", "bonds_angstrom": {"N68": 1.855, "N101": 1.875, "N70": 1.876}, "bond_angles_degrees": [117.2, 117.9, 119.4], "iao_charge": 0.9, "iao_charge_in_the_clean_stack": 0.85}, {"atom": "Ga89", "bonds_angstrom": {"N75": 1.854, "N104": 1.874, "N63": 1.877}, "bond_angles_degrees": [116.4, 116.4, 119.3], "iao_charge": 0.88, "iao_charge_in_the_clean_stack": 0.85}, {"atom": "Al116", "bonds_angstrom": {"N99": 1.838, "N98": 1.844, "N131": 1.876}, "bond_angles_degrees": [114.9, 120.3, 121.2], "iao_charge": 1.13, "iao_charge_in_the_clean_stack": 1.07}], "distances_across_the_defect_angstrom": {"N73–N102": 1.25, "N74–N102": 1.41, "N73–N74": 2.3, "N71–N102": 2.82, "N74–N71": 3.23, "N73–N71": 3.3}, "new_bonds_angstrom": {"N73–N102": 1.25, "N73–Ga118": 2.12, "N73–Ga119": 2.01, "N74–N102": 1.41}, "broken_bonds_angstrom": {"Ga58–N73": 4.8, "N73–Ga86": 3.92, "N73–Ga89": 3.47, "N102–Al116": 3.95, "N102–Ga118": 2.95, "N102–Ga119": 2.82}, "largest_move_of_a_host_atom_angstrom": {"within 5 Å": 2.73, "beyond": 0.19}, "localised_orbitals": [{"eV": -0.52, "spin": "both", "filling": 1.0, "share_on_the_near_atoms": 0.78, "largest_shares": {"N71": 0.62}}, {"eV": 1.95, "spin": "both", "filling": 0.0, "share_on_the_near_atoms": 0.67, "largest_shares": {"N102": 0.16, "Ga89": 0.15, "Ga86": 0.1, "N73": 0.09}}, {"eV": 2.29, "spin": "both", "filling": 0.0, "share_on_the_near_atoms": 0.74, "largest_shares": {"N102": 0.23, "N73": 0.16, "Ga86": 0.08, "Ga58": 0.06}}], "included_correction_for_periodic_images_eV": 1.12, "near_atoms_angstrom": {"N102": [0.62, 0.39, 0.17], "N73": [0.45, 0.3, 1.41], "N74": [0.5, 1.65, -0.45], "N71": [-1.88, -0.51, -0.78], "Ga83": [-2.14, -2.19, -0.02], "Al84": [-2.99, 0.71, -0.06], "Ga59": [0.5, 1.68, -2.56], "Ga118": [1.41, -1.25, 2.49], "Al79": [-0.89, 3.03, 0.04], "Al56": [-1.78, -0.55, -2.6], "Ga119": [0.54, 1.99, 2.48], "N42": [-0.02, -0.05, -3.25], "Ga90": [2.38, 2.33, -0.02], "Ga86": [0.8, -3.39, 0.11], "Ga58": [1.34, -1.31, -3.02], "Ga89": [3.51, -0.64, 0.05], "Al116": [-2.13, -0.57, 2.84], "N99": [-2.99, 0.75, 1.89], "N98": [-2.11, -2.22, 2.02], "N101": [0.86, -3.03, 1.95], "N68": [-0.86, -3.55, -0.69], "N104": [3.18, -0.7, 1.9], "N75": [3.64, 1.05, -0.71], "N41": [0.87, -3.1, -3.26], "N44": [3.12, -0.79, -3.28], "N70": [2.28, -4.28, -0.64], "N63": [4.51, -2.05, -0.67], "N131": [-1.88, -0.4, 4.69]}}, "change of HSE06's formation energy in a cell of twice the area, eV": -0.1, "higher_forms_without_the_electronic_search": {"HSE06": [{"eV_higher": 0.04, "net_spin_moment_mu_B": 0, "new_bonds_angstrom": {"N14–Ga59": 2.3, "N73–N74": 1.4, "N74–N102": 1.25}, "broken_bonds_angstrom": {"Ga59–N74": 3.82, "N74–Al79": 3.84, "N74–Ga90": 3.0, "N102–Al116": 3.1}}], "r²SCAN": [{"eV_higher": 0.1, "net_spin_moment_mu_B": 0, "new_bonds_angstrom": {"N73–N74": 1.42, "N74–N102": 1.27}, "broken_bonds_angstrom": {"Ga59–N74": 3.8, "N74–Al79": 3.8, "N74–Ga90": 3.01, "N102–Al116": 3.04}}, {"eV_higher": 0.14, "net_spin_moment_mu_B": 0, "new_bonds_angstrom": {"N14–Ga59": 2.35, "N71–N74": 1.45, "N74–N102": 1.27}, "broken_bonds_angstrom": {"Ga59–N74": 3.88, "N74–Al79": 3.04, "N74–Ga90": 3.78, "N102–Ga118": 2.91}}, {"eV_higher": 0.18, "net_spin_moment_mu_B": 0, "new_bonds_angstrom": {"N14–Ga59": 2.33, "N73–N74": 1.17}, "broken_bonds_angstrom": {"Ga58–N73": 2.4, "Ga59–N74": 3.59, "N73–Ga89": 2.38, "N74–Al79": 3.83, "N74–Ga90": 3.35}}, {"eV_higher": 0.21, "net_spin_moment_mu_B": 0, "new_bonds_angstrom": {"N71–N73": 1.6, "N73–N74": 1.57, "N73–N102": 1.59}, "broken_bonds_angstrom": {"Ga58–N73": 3.68, "N73–Ga86": 3.62, "N73–Ga89": 3.69}}, {"eV_higher": 0.35, "net_spin_moment_mu_B": 0, "new_bonds_angstrom": {"N14–Ga59": 2.33, "N74–N102": 1.17, "N74–Al116": 2.14}, "broken_bonds_angstrom": {"Ga59–N74": 5.21, "N74–Al79": 3.78, "N74–Ga90": 4.02, "N102–Al116": 3.02, "N102–Ga118": 3.22, "N102–Ga119": 2.83}}, {"eV_higher": 0.41, "net_spin_moment_mu_B": 0, "new_bonds_angstrom": {"N14–Ga59": 2.32, "N71–N74": 1.6, "N73–N74": 1.57, "N74–N102": 1.59}, "broken_bonds_angstrom": {"Ga59–N74": 3.82, "N74–Al79": 3.6, "N74–Ga90": 3.66}}]}}, {"charge": "+2", "formation_energy_eV": {"HSE06": 6.22, "HISS": 6.16, "r²SCAN": 7.56}, "in_HSE06": {"net_spin_moment_mu_B": 1, "atoms": [{"atom": "N73", "bonds_angstrom": {"N102": 1.398, "N74": 1.448, "N71": 1.461}, "bond_angles_degrees": [117.6, 118.5, 118.9], "iao_charge": 0.26, "iao_charge_in_the_clean_stack": -0.85}, {"atom": "N74", "bonds_angstrom": {"N73": 1.448, "Al79": 2.001, "Ga59": 2.127, "Ga90": 2.203}, "bond_angles_degrees": [93.3, 105.1, 105.5, 107.4, 121.3, 122.2], "iao_charge": -0.59, "iao_charge_in_the_clean_stack": -0.91}, {"atom": "N71", "bonds_angstrom": {"N73": 1.461, "Al84": 1.986, "Al56": 2.102, "Ga83": 2.136}, "bond_angles_degrees": [98.6, 103.8, 105.3, 105.8, 117.8, 123.6], "iao_charge": -0.62, "iao_charge_in_the_clean_stack": -0.96}, {"atom": "N102", "bonds_angstrom": {"N73": 1.398, "Ga119": 2.04, "Al116": 2.052}, "bond_angles_degrees": [106.0, 111.3, 117.9], "iao_charge": -0.56, "iao_charge_in_the_clean_stack": -0.91}, {"atom": "Ga58", "bonds_angstrom": {"N41": 1.933, "N44": 1.935, "N42": 1.962}, "bond_angles_degrees": [105.5, 108.4, 110.9], "iao_charge": 0.67, "iao_charge_in_the_clean_stack": 0.84}, {"atom": "Ga86", "bonds_angstrom": {"N70": 1.944, "N68": 1.949, "N101": 1.96}, "bond_angles_degrees": [104.0, 110.1, 110.8], "iao_charge": 0.67, "iao_charge_in_the_clean_stack": 0.85}, {"atom": "Ga89", "bonds_angstrom": {"N75": 1.952, "N104": 1.965, "N63": 1.969}, "bond_angles_degrees": [102.5, 108.1, 108.5], "iao_charge": 0.63, "iao_charge_in_the_clean_stack": 0.85}, {"atom": "Ga118", "bonds_angstrom": {"N133": 1.906, "N101": 1.911, "N104": 1.912}, "bond_angles_degrees": [110.9, 113.5, 113.6], "iao_charge": 0.84, "iao_charge_in_the_clean_stack": 0.84}], "distances_across_the_defect_angstrom": {"N73–N102": 1.4, "N73–N74": 1.45, "N73–N71": 1.46, "N74–N102": 2.45, "N71–N102": 2.46, "N74–N71": 2.49}, "new_bonds_angstrom": {"N71–N73": 1.46, "N73–N74": 1.45, "N73–N102": 1.4}, "broken_bonds_angstrom": {"Ga58–N73": 3.67, "N73–Ga86": 3.64, "N73–Ga89": 3.68, "N102–Ga118": 2.4}, "largest_move_of_a_host_atom_angstrom": {"within 5 Å": 2.49, "beyond": 0.17}, "hirshfeld_spins": {"N73": 0.43, "N102": 0.16, "N74": 0.09, "N71": 0.09}, "hyperfine_couplings_MHz": [{"atom": "N73", "isotope": "N-14", "isotropic": 69.5, "principal_values": [38.2, 38.3, 132.2]}, {"atom": "Al79", "isotope": "Al-27", "isotropic": 36.1, "principal_values": [32.4, 32.9, 42.9]}, {"atom": "Ga118", "isotope": "Ga-69", "isotropic": 22.6, "principal_values": [13.2, 13.5, 41.0]}, {"atom": "N102", "isotope": "N-14", "isotropic": 8.7, "principal_values": [-0.5, 0.0, 26.5]}], "localised_orbitals": [{"eV": -0.45, "spin": "up", "filling": 1.0, "share_on_the_near_atoms": 0.54, "largest_shares": {"Ga89": 0.1, "Ga86": 0.09, "Ga58": 0.08, "N73": 0.07}}, {"eV": -0.34, "spin": "down", "filling": 1.0, "share_on_the_near_atoms": 0.48, "largest_shares": {"Ga89": 0.15, "Ga86": 0.14, "Ga58": 0.13, "N44": 0.05}}, {"eV": -0.09, "spin": "up", "filling": 1.0, "share_on_the_near_atoms": 0.64, "largest_shares": {"N73": 0.17, "N102": 0.12, "N74": 0.06, "N71": 0.06}}, {"eV": 2.02, "spin": "down", "filling": 0.0, "share_on_the_near_atoms": 0.84, "largest_shares": {"N73": 0.37, "N102": 0.14, "N71": 0.08, "N74": 0.08}}], "included_correction_for_periodic_images_eV": 0.5, "near_atoms_angstrom": {"N73": [-0.37, 0.36, 0.14], "N102": [-0.22, 0.17, 1.52], "N74": [0.21, 1.54, -0.46], "N71": [-1.52, -0.25, -0.53], "Ga83": [-2.07, -2.23, 0.06], "Ga119": [0.45, 1.88, 2.43], "Ga59": [0.48, 1.68, -2.57], "Al56": [-1.66, -0.49, -2.61], "Ga90": [2.26, 2.19, -0.03], "Ga118": [1.39, -1.3, 2.52], "Ga86": [1.01, -3.0, -0.06], "N42": [0.07, -0.09, -3.18], "Al84": [-3.08, 0.85, 0.0], "Ga89": [3.08, -0.87, -0.14], "Al116": [-1.85, -0.44, 2.6], "Ga58": [1.44, -1.35, -2.55], "Al79": [-0.96, 3.1, 0.02], "N68": [-0.78, -3.47, -0.68], "N104": [3.07, -0.72, 1.82], "N101": [0.85, -3.02, 1.89], "N75": [3.57, 0.94, -0.7], "N41": [0.91, -3.08, -3.23], "N44": [3.15, -0.81, -3.28], "N133": [1.29, -1.21, 4.42], "N70": [2.31, -4.33, -0.64], "N63": [4.54, -2.08, -0.67]}}, "change of HSE06's formation energy in a cell of twice the area, eV": -0.04, "higher_forms_without_the_electronic_search": {"HSE06": [{"eV_higher": 0.15, "net_spin_moment_mu_B": 1, "new_bonds_angstrom": {"N73–N102": 1.26, "N73–Ga118": 2.14, "N73–Ga119": 1.99, "N74–N102": 1.41}, "broken_bonds_angstrom": {"Ga58–N73": 4.63, "N73–Ga86": 3.8, "N73–Ga89": 3.41, "N102–Al116": 3.84, "N102–Ga118": 2.97, "N102–Ga119": 2.8}}], "r²SCAN": [{"eV_higher": 0.07, "net_spin_moment_mu_B": 1, "new_bonds_angstrom": {"N71–N73": 1.45, "N73–N102": 1.34}, "broken_bonds_angstrom": {"Ga58–N73": 3.63, "N73–Ga86": 3.16, "N73–Ga89": 3.59}}, {"eV_higher": 0.16, "net_spin_moment_mu_B": 1, "new_bonds_angstrom": {"N73–N74": 1.46, "N74–N102": 1.47}, "broken_bonds_angstrom": {"Ga59–N74": 3.84, "N74–Al79": 3.68, "N74–Ga90": 3.04}}, {"eV_higher": 0.22, "net_spin_moment_mu_B": 1, "new_bonds_angstrom": {"N73–N74": 1.24}, "broken_bonds_angstrom": {"N73–Ga86": 3.34, "N74–Al79": 3.45}}]}}, {"charge": "+1", "formation_energy_eV": {"HSE06": 6.92, "HISS": 6.51, "r²SCAN": 7.18}, "in_HSE06": {"net_spin_moment_mu_B": 0, "atoms": [{"atom": "N73", "bonds_angstrom": {"Ga89": 1.933, "Ga86": 1.94, "Ga58": 1.946}, "bond_angles_degrees": [115.6, 115.7, 116.3], "iao_charge": -0.58, "iao_charge_in_the_clean_stack": -0.85}, {"atom": "N74", "bonds_angstrom": {"Al79": 1.902, "Ga90": 1.941, "Ga59": 1.955}, "bond_angles_degrees": [111.9, 116.5, 119.1], "iao_charge": -0.63, "iao_charge_in_the_clean_stack": -0.91}, {"atom": "N71", "bonds_angstrom": {"Al84": 1.89, "Al56": 1.919, "Ga83": 1.948}, "bond_angles_degrees": [113.8, 116.6, 118.4], "iao_charge": -0.67, "iao_charge_in_the_clean_stack": -0.96}, {"atom": "N102", "bonds_angstrom": {"Al116": 1.901, "Ga119": 1.94, "Ga118": 1.951}, "bond_angles_degrees": [113.7, 117.8, 118.5], "iao_charge": -0.64, "iao_charge_in_the_clean_stack": -0.91}], "distances_across_the_defect_angstrom": {"N74–N71": 3.6, "N73–N74": 3.64, "N73–N71": 3.65, "N74–N102": 3.67, "N71–N102": 3.68, "N73–N102": 3.69}, "largest_move_of_a_host_atom_angstrom": {"within 5 Å": 0.31, "beyond": 0.06}, "hirshfeld_spins": {"N73": -0.76, "N74": 0.76, "N71": 0.75, "N102": -0.73}, "localised_orbitals": [{"eV": 1.35, "spin": "down", "filling": 0.0, "share_on_the_near_atoms": 0.82, "largest_shares": {"N71": 0.38, "N74": 0.32}}, {"eV": 1.49, "spin": "up", "filling": 0.0, "share_on_the_near_atoms": 0.8, "largest_shares": {"N73": 0.4, "N102": 0.29}}, {"eV": 1.82, "spin": "down", "filling": 0.0, "share_on_the_near_atoms": 0.83, "largest_shares": {"N74": 0.4, "N71": 0.33}}], "included_correction_for_periodic_images_eV": 0.13, "near_atoms_angstrom": {"N71": [-1.99, -0.54, -0.81], "N74": [0.52, 2.05, -0.71], "N73": [1.55, -1.44, -0.74], "N102": [-0.04, -0.02, 2.27], "Ga83": [-2.16, -2.29, 0.04], "Ga119": [0.5, 1.83, 2.51], "Al84": [-3.06, 0.79, -0.01], "Ga86": [0.89, -3.09, 0.04], "Ga59": [0.49, 1.77, -2.65], "Al79": [-0.9, 3.1, 0.01], "N42": [-0.01, -0.03, -3.23], "Ga118": [1.38, -1.3, 2.63], "Ga90": [2.32, 2.29, -0.04], "Ga58": [1.35, -1.29, -2.67], "Al56": [-1.76, -0.52, -2.71], "Ga89": [3.2, -0.74, -0.02], "Al116": [-1.82, -0.51, 2.73]}}, "change of HSE06's formation energy in a cell of twice the area, eV": -0.02, "higher_forms_without_the_electronic_search": {"HSE06": [{"eV_higher": 0.04, "net_spin_moment_mu_B": 4}], "r²SCAN": [{"eV_higher": 0.05, "net_spin_moment_mu_B": 4}, {"eV_higher": 0.76, "net_spin_moment_mu_B": 0, "new_bonds_angstrom": {"N73–N102": 1.37, "N73–Al116": 2.17, "N73–Ga118": 2.23, "N73–Ga119": 1.98, "N74–N102": 1.42}, "broken_bonds_angstrom": {"Ga58–N73": 4.67, "N73–Ga86": 3.8, "N73–Ga89": 3.7, "N102–Al116": 3.14, "N102–Ga118": 3.0, "N102–Ga119": 2.81}}, {"eV_higher": 0.88, "net_spin_moment_mu_B": 0, "new_bonds_angstrom": {"N71–N73": 1.61, "N73–N74": 1.57, "N73–N102": 1.59}, "broken_bonds_angstrom": {"Ga58–N73": 3.38, "N73–Ga86": 3.36, "N73–Ga89": 3.38}}, {"eV_higher": 1.0, "net_spin_moment_mu_B": 0, "new_bonds_angstrom": {"N73–N74": 1.24}, "broken_bonds_angstrom": {"N73–Ga86": 3.34, "N74–Al79": 3.44}}, {"eV_higher": 1.07, "net_spin_moment_mu_B": 2, "new_bonds_angstrom": {"N71–N73": 1.46, "N73–N74": 1.44}, "broken_bonds_angstrom": {"Ga58–N73": 3.46, "N73–Ga86": 3.62, "N73–Ga89": 3.64}}, {"eV_higher": 1.2, "net_spin_moment_mu_B": 0, "new_bonds_angstrom": {"Ga59–Ga90": 2.82, "N73–N74": 1.38, "N74–N102": 1.39}, "broken_bonds_angstrom": {"Ga59–N74": 3.39, "N74–Al79": 3.52, "N74–Ga90": 3.08}}, {"eV_higher": 1.48, "net_spin_moment_mu_B": 0}, {"eV_higher": 1.6, "net_spin_moment_mu_B": 0, "new_bonds_angstrom": {"N74–Ga119": 2.07, "N102–N134": 1.6}, "broken_bonds_angstrom": {"Ga119–N134": 2.56, "Ga150–O243": 3.32}}, {"eV_higher": 2.02, "net_spin_moment_mu_B": 0, "new_bonds_angstrom": {"N70–N73": 1.67}, "broken_bonds_angstrom": {"N70–Ga85": 3.09}}, {"eV_higher": 2.17, "net_spin_moment_mu_B": 0, "new_bonds_angstrom": {"N67–N74": 1.7}, "broken_bonds_angstrom": {"N67–Ga80": 3.08}}]}}, {"charge": "0", "formation_energy_eV": {"HSE06": 7.77, "HISS": 7.89, "r²SCAN": 7.38}, "in_HSE06": {"net_spin_moment_mu_B": 3, "atoms": [{"atom": "N73", "bonds_angstrom": {"Ga89": 1.924, "Ga86": 1.931, "Ga58": 1.934}, "bond_angles_degrees": [115.4, 115.5, 116.6], "iao_charge": -0.59, "iao_charge_in_the_clean_stack": -0.85}, {"atom": "N74", "bonds_angstrom": {"Al79": 1.89, "Ga90": 1.933, "Ga59": 1.939}, "bond_angles_degrees": [111.7, 116.3, 119.3], "iao_charge": -0.65, "iao_charge_in_the_clean_stack": -0.91}, {"atom": "N71", "bonds_angstrom": {"Al84": 1.827, "Al56": 1.844, "Ga83": 1.887}, "bond_angles_degrees": [111.2, 113.4, 115.7], "iao_charge": -0.97, "iao_charge_in_the_clean_stack": -0.96}, {"atom": "N102", "bonds_angstrom": {"Al116": 1.892, "Ga119": 1.929, "Ga118": 1.941}, "bond_angles_degrees": [113.9, 117.9, 118.4], "iao_charge": -0.65, "iao_charge_in_the_clean_stack": -0.91}], "distances_across_the_defect_angstrom": {"N74–N71": 3.46, "N73–N71": 3.52, "N71–N102": 3.55, "N73–N74": 3.62, "N74–N102": 3.65, "N73–N102": 3.67}, "largest_move_of_a_host_atom_angstrom": {"within 5 Å": 0.29, "beyond": 0.05}, "hirshfeld_spins": {"N73": 0.73, "N74": 0.72, "N102": 0.71, "N71": 0.2}, "hyperfine_couplings_MHz": [{"atom": "N73", "isotope": "N-14", "isotropic": 11.9, "principal_values": [-0.8, -0.7, 37.1]}, {"atom": "N74", "isotope": "N-14", "isotropic": 11.1, "principal_values": [-1.3, -1.2, 35.9]}, {"atom": "N102", "isotope": "N-14", "isotropic": 10.4, "principal_values": [-2.1, -1.9, 35.2]}, {"atom": "N71", "isotope": "N-14", "isotropic": 7.3, "principal_values": [3.6, 3.7, 14.6]}], "localised_orbitals": [{"eV": -0.08, "spin": "up", "filling": 1.0, "share_on_the_near_atoms": 0.52, "largest_shares": {"N71": 0.42}}, {"eV": 0.5, "spin": "down", "filling": 1.0, "share_on_the_near_atoms": 0.77, "largest_shares": {"N71": 0.51}}, {"eV": 1.84, "spin": "down", "filling": 0.0, "share_on_the_near_atoms": 0.83, "largest_shares": {"N74": 0.24, "N73": 0.18, "N71": 0.17, "N102": 0.12}}, {"eV": 2.25, "spin": "down", "filling": 0.0, "share_on_the_near_atoms": 0.82, "largest_shares": {"N74": 0.36, "N102": 0.25, "N73": 0.11}}, {"eV": 2.29, "spin": "down", "filling": 0.0, "share_on_the_near_atoms": 0.82, "largest_shares": {"N73": 0.38, "N102": 0.28, "N74": 0.06}}], "included_correction_for_periodic_images_eV": 0.0, "near_atoms_angstrom": {"N71": [-1.85, -0.5, -0.76], "N74": [0.5, 2.03, -0.71], "N73": [1.54, -1.44, -0.74], "N102": [-0.05, -0.02, 2.25], "Ga83": [-2.13, -2.2, 0.0], "Al84": [-3.0, 0.74, -0.05], "Ga119": [0.48, 1.82, 2.49], "Al56": [-1.75, -0.52, -2.6], "Ga59": [0.48, 1.76, -2.63], "Ga86": [0.88, -3.08, 0.03], "Al79": [-0.9, 3.08, 0.0], "Ga118": [1.37, -1.3, 2.62], "Ga90": [2.3, 2.28, -0.04], "Ga58": [1.34, -1.28, -2.66], "N42": [-0.01, -0.03, -3.25], "Ga89": [3.18, -0.74, -0.02], "Al116": [-1.82, -0.51, 2.69]}}, "change of HSE06's formation energy in a cell of twice the area, eV": -0.01, "higher_forms_without_the_electronic_search": {"HSE06": [{"eV_higher": 0.03, "net_spin_moment_mu_B": 1}], "r²SCAN": [{"eV_higher": 0.1, "net_spin_moment_mu_B": 1}]}}, {"charge": "−1", "formation_energy_eV": {"HSE06": 9.31, "HISS": 9.84, "r²SCAN": 8.47}, "in_HSE06": {"net_spin_moment_mu_B": 2, "atoms": [{"atom": "N73", "bonds_angstrom": {"Ga89": 1.919, "Ga86": 1.928, "Ga58": 1.931}, "bond_angles_degrees": [115.2, 115.9, 117.8], "iao_charge": -0.58, "iao_charge_in_the_clean_stack": -0.85}, {"atom": "N74", "bonds_angstrom": {"Al79": 1.816, "Ga90": 1.854, "Ga59": 1.869}, "bond_angles_degrees": [109.1, 112.7, 117.8], "iao_charge": -0.97, "iao_charge_in_the_clean_stack": -0.91}, {"atom": "N71", "bonds_angstrom": {"Al84": 1.804, "Al56": 1.817, "Ga83": 1.855}, "bond_angles_degrees": [112.7, 114.8, 116.1], "iao_charge": -1.04, "iao_charge_in_the_clean_stack": -0.96}, {"atom": "N102", "bonds_angstrom": {"Al116": 1.888, "Ga119": 1.926, "Ga118": 1.935}, "bond_angles_degrees": [114.5, 118.5, 119.0], "iao_charge": -0.64, "iao_charge_in_the_clean_stack": -0.91}], "distances_across_the_defect_angstrom": {"N74–N71": 3.44, "N73–N74": 3.55, "N74–N102": 3.55, "N73–N71": 3.57, "N71–N102": 3.6, "N73–N102": 3.69}, "largest_move_of_a_host_atom_angstrom": {"within 5 Å": 0.31, "beyond": 0.1}, "hirshfeld_spins": {"N73": 0.74, "N102": 0.73}, "hyperfine_couplings_MHz": [{"atom": "N73", "isotope": "N-14", "isotropic": 18.2, "principal_values": [-1.2, -1.1, 57.0]}, {"atom": "N102", "isotope": "N-14", "isotropic": 15.8, "principal_values": [-3.5, -3.1, 54.0]}, {"atom": "N134", "isotope": "N-14", "isotropic": 3.8, "principal_values": [2.3, 2.4, 6.7]}, {"atom": "N74", "isotope": "N-14", "isotropic": 2.8, "principal_values": [1.3, 1.5, 5.4]}], "localised_orbitals": [{"eV": 0.69, "spin": "up", "filling": 1.0, "share_on_the_near_atoms": 0.72, "largest_shares": {"N71": 0.31, "N74": 0.29}}, {"eV": 0.7, "spin": "down", "filling": 1.0, "share_on_the_near_atoms": 0.73, "largest_shares": {"N71": 0.29, "N74": 0.27}}, {"eV": 1.06, "spin": "up", "filling": 1.0, "share_on_the_near_atoms": 0.8, "largest_shares": {"N74": 0.35, "N71": 0.34}}, {"eV": 1.26, "spin": "down", "filling": 1.0, "share_on_the_near_atoms": 0.81, "largest_shares": {"N74": 0.35, "N71": 0.35}}, {"eV": 2.48, "spin": "down", "filling": 0.0, "share_on_the_near_atoms": 0.81, "largest_shares": {"N102": 0.37, "N73": 0.26}}, {"eV": 2.73, "spin": "down", "filling": 0.0, "share_on_the_near_atoms": 0.81, "largest_shares": {"N73": 0.42, "N102": 0.3}}], "included_correction_for_periodic_images_eV": 0.11, "near_atoms_angstrom": {"N74": [0.48, 1.94, -0.64], "N71": [-1.91, -0.53, -0.78], "N73": [1.53, -1.45, -0.75], "N102": [-0.06, -0.03, 2.26], "Ga119": [0.47, 1.81, 2.44], "Ga83": [-2.16, -2.2, -0.02], "Al84": [-3.0, 0.72, -0.07], "Ga59": [0.47, 1.76, -2.5], "Al79": [-0.84, 3.03, -0.04], "Al56": [-1.76, -0.52, -2.59], "Ga90": [2.21, 2.28, -0.08], "Ga86": [0.86, -3.08, 0.03], "Ga118": [1.36, -1.3, 2.61], "Ga58": [1.32, -1.27, -2.66], "N42": [-0.02, -0.02, -3.25], "Ga89": [3.17, -0.73, -0.04], "Al116": [-1.83, -0.52, 2.68]}}, "change of HSE06's formation energy in a cell of twice the area, eV": -0.01, "higher_forms_without_the_electronic_search": {"r²SCAN": [{"eV_higher": 0.68, "net_spin_moment_mu_B": 0}, {"eV_higher": 1.04, "net_spin_moment_mu_B": 0, "new_bonds_angstrom": {"N74–Ga119": 2.01, "N102–N134": 1.6}, "broken_bonds_angstrom": {"Ga119–N134": 2.6, "Ga137–O151": 2.59, "Ga150–O243": 3.5}}, {"eV_higher": 1.79, "net_spin_moment_mu_B": 0, "new_bonds_angstrom": {"N70–N73": 1.66}, "broken_bonds_angstrom": {"N70–Ga85": 3.13}}, {"eV_higher": 2.01, "net_spin_moment_mu_B": 0, "new_bonds_angstrom": {"N67–N74": 1.69}, "broken_bonds_angstrom": {"N67–Ga80": 3.11}}]}}, {"charge": "−2", "formation_energy_eV": {"HSE06": 11.45, "HISS": 12.42, "r²SCAN": 10.11}, "in_HSE06": {"net_spin_moment_mu_B": 1, "atoms": [{"atom": "N73", "bonds_angstrom": {"Ga89": 1.917, "Ga58": 1.923, "Ga86": 1.929}, "bond_angles_degrees": [115.8, 117.1, 117.1], "iao_charge": -0.57, "iao_charge_in_the_clean_stack": -0.85}, {"atom": "N74", "bonds_angstrom": {"Al79": 1.809, "Ga90": 1.847, "Ga59": 1.848}, "bond_angles_degrees": [110.6, 114.7, 117.4], "iao_charge": -0.98, "iao_charge_in_the_clean_stack": -0.91}, {"atom": "N71", "bonds_angstrom": {"Al56": 1.797, "Al84": 1.797, "Ga83": 1.853}, "bond_angles_degrees": [112.5, 116.9, 118.0], "iao_charge": -1.05, "iao_charge_in_the_clean_stack": -0.96}, {"atom": "N102", "bonds_angstrom": {"Al116": 1.799, "Ga118": 1.855, "Ga119": 1.858}, "bond_angles_degrees": [113.1, 117.3, 117.9], "iao_charge": -0.99, "iao_charge_in_the_clean_stack": -0.91}, {"atom": "Ga137", "bonds_angstrom": {"N124": 1.873, "N132": 1.888, "N121": 1.934}, "bond_angles_degrees": [110.4, 112.6, 122.5], "iao_charge": 0.98, "iao_charge_in_the_clean_stack": 0.98}, {"atom": "O151", "bonds_angstrom": {"Si191": 1.61, "Ga140": 1.893}, "bond_angles_degrees": [134.3], "iao_charge": -0.86, "iao_charge_in_the_clean_stack": -0.82}, {"atom": "Ga142", "bonds_angstrom": {"N135": 1.893, "N126": 1.901, "N121": 1.905}, "bond_angles_degrees": [113.8, 113.9, 117.6], "iao_charge": 0.99, "iao_charge_in_the_clean_stack": 0.99}, {"atom": "O154", "bonds_angstrom": {"Si178": 1.637, "Al144": 1.841}, "bond_angles_degrees": [132.7], "iao_charge": -0.91, "iao_charge_in_the_clean_stack": -0.86}], "distances_across_the_defect_angstrom": {"N74–N71": 3.5, "N74–N102": 3.57, "N71–N102": 3.59, "N73–N74": 3.59, "N73–N71": 3.61, "N73–N102": 3.64}, "broken_bonds_angstrom": {"Ga137–O151": 2.58, "Ga142–O154": 2.61}, "largest_move_of_a_host_atom_angstrom": {"within 5 Å": 0.3, "beyond": 0.3}, "hirshfeld_spins": {"N73": 0.75}, "hyperfine_couplings_MHz": [{"atom": "N73", "isotope": "N-14", "isotropic": 37.0, "principal_values": [-2.1, -2.0, 115.3]}, {"atom": "Ga58", "isotope": "Ga-69", "isotropic": -104.7, "principal_values": [-110.3, -106.5, -97.2]}, {"atom": "Ga89", "isotope": "Ga-69", "isotropic": -102.8, "principal_values": [-104.5, -103.6, -100.3]}, {"atom": "Ga86", "isotope": "Ga-69", "isotropic": -103.0, "principal_values": [-104.4, -103.6, -101.1]}], "localised_orbitals": [{"eV": 1.57, "spin": "up", "filling": 1.0, "share_on_the_near_atoms": 0.8, "largest_shares": {"N74": 0.38, "N71": 0.3}}, {"eV": 1.63, "spin": "down", "filling": 1.0, "share_on_the_near_atoms": 0.81, "largest_shares": {"N74": 0.37, "N71": 0.32}}, {"eV": 1.67, "spin": "up", "filling": 1.0, "share_on_the_near_atoms": 0.76, "largest_shares": {"N102": 0.5, "N71": 0.12}}, {"eV": 1.73, "spin": "down", "filling": 1.0, "share_on_the_near_atoms": 0.76, "largest_shares": {"N102": 0.49, "N71": 0.11}}, {"eV": 3.03, "spin": "down", "filling": 0.0, "share_on_the_near_atoms": 0.83, "largest_shares": {"N73": 0.69}}], "included_correction_for_periodic_images_eV": 0.54, "near_atoms_angstrom": {"N74": [0.46, 1.97, -0.69], "N102": [-0.08, -0.06, 2.19], "N71": [-1.97, -0.54, -0.82], "N73": [1.52, -1.46, -0.76], "Ga119": [0.42, 1.71, 2.43], "Ga83": [-2.17, -2.19, -0.01], "Al84": [-3.01, 0.72, -0.07], "Ga59": [0.45, 1.77, -2.53], "Al79": [-0.85, 3.03, -0.04], "Ga90": [2.18, 2.28, -0.08], "Ga118": [1.28, -1.26, 2.6], "Ga86": [0.84, -3.07, 0.04], "Al56": [-1.79, -0.52, -2.61], "Al116": [-1.76, -0.51, 2.64], "Ga58": [1.3, -1.27, -2.66], "Ga89": [3.14, -0.74, -0.04], "N42": [-0.04, -0.02, -3.26], "N132": [-2.68, 2.49, 4.5], "N135": [3.56, 1.05, 4.51], "Al144": [-3.26, 0.8, 5.18], "N126": [-4.86, 0.19, 4.34], "Ga137": [-3.9, 3.9, 4.82], "Ga142": [5.36, 1.53, 4.85], "Ga140": [-1.37, -5.43, 5.09], "N124": [-3.12, -5.81, 4.29], "N121": [-5.7, 3.34, 4.43], "O154": [-4.31, 1.06, 6.68], "O151": [-2.42, 5.07, 6.59], "Si178": [-4.08, 0.74, 8.26], "Si191": [-2.32, 5.27, 8.18]}}, "change of HSE06's formation energy in a cell of twice the area, eV": -0.05}, {"charge": "−3", "formation_energy_eV": {"HSE06": 13.98, "HISS": 15.41, "r²SCAN": 12.18}, "in_HSE06": {"net_spin_moment_mu_B": 0, "atoms": [{"atom": "N73", "bonds_angstrom": {"Ga89": 1.837, "Ga58": 1.84, "Ga86": 1.849}, "bond_angles_degrees": [114.0, 115.1, 115.1], "iao_charge": -0.92, "iao_charge_in_the_clean_stack": -0.85}, {"atom": "N74", "bonds_angstrom": {"Al79": 1.796, "Ga90": 1.842, "Ga59": 1.843}, "bond_angles_degrees": [110.1, 116.0, 119.1], "iao_charge": -0.99, "iao_charge_in_the_clean_stack": -0.91}, {"atom": "N71", "bonds_angstrom": {"Al84": 1.787, "Al56": 1.792, "Ga83": 1.849}, "bond_angles_degrees": [113.6, 116.7, 119.2], "iao_charge": -1.06, "iao_charge_in_the_clean_stack": -0.96}, {"atom": "N102", "bonds_angstrom": {"Al116": 1.788, "Ga119": 1.848, "Ga118": 1.854}, "bond_angles_degrees": [114.3, 118.8, 119.0], "iao_charge": -0.99, "iao_charge_in_the_clean_stack": -0.91}, {"atom": "Ga137", "bonds_angstrom": {"N124": 1.869, "N132": 1.883, "N121": 1.923}, "bond_angles_degrees": [111.8, 113.8, 123.0], "iao_charge": 0.97, "iao_charge_in_the_clean_stack": 0.98}, {"atom": "O151", "bonds_angstrom": {"Si191": 1.6, "Ga140": 1.882}, "bond_angles_degrees": [136.7], "iao_charge": -0.87, "iao_charge_in_the_clean_stack": -0.82}, {"atom": "Ga142", "bonds_angstrom": {"N135": 1.878, "N126": 1.892, "N121": 1.899}, "bond_angles_degrees": [115.1, 115.5, 118.0], "iao_charge": 0.98, "iao_charge_in_the_clean_stack": 0.99}, {"atom": "O154", "bonds_angstrom": {"Si178": 1.624, "Al144": 1.818}, "bond_angles_degrees": [137.4], "iao_charge": -0.92, "iao_charge_in_the_clean_stack": -0.86}], "distances_across_the_defect_angstrom": {"N74–N71": 3.53, "N73–N74": 3.56, "N73–N71": 3.58, "N74–N102": 3.63, "N73–N102": 3.63, "N71–N102": 3.65}, "broken_bonds_angstrom": {"Ga137–O151": 2.7, "Ga142–O154": 2.76}, "largest_move_of_a_host_atom_angstrom": {"within 5 Å": 0.29, "beyond": 0.47}, "localised_orbitals": [{"eV": 1.38, "spin": "both", "filling": 1.0, "share_on_the_near_atoms": 0.71, "largest_shares": {"N71": 0.18, "N74": 0.16, "N73": 0.14, "N102": 0.12}}, {"eV": 2.02, "spin": "both", "filling": 1.0, "share_on_the_near_atoms": 0.82, "largest_shares": {"N71": 0.33, "N74": 0.25, "N73": 0.12}}, {"eV": 2.09, "spin": "both", "filling": 1.0, "share_on_the_near_atoms": 0.76, "largest_shares": {"N102": 0.5, "N71": 0.08, "N74": 0.08}}, {"eV": 2.15, "spin": "both", "filling": 1.0, "share_on_the_near_atoms": 0.78, "largest_shares": {"N73": 0.39, "N74": 0.18, "N71": 0.09}}], "included_correction_for_periodic_images_eV": 1.18, "near_atoms_angstrom": {"N73": [1.46, -1.41, -0.74], "N74": [0.44, 2.0, -0.7], "N71": [-2.01, -0.53, -0.83], "N102": [-0.1, -0.05, 2.24], "Ga119": [0.4, 1.72, 2.42], "Ga83": [-2.15, -2.19, -0.02], "Ga59": [0.44, 1.75, -2.52], "Al84": [-3.03, 0.72, -0.08], "Ga118": [1.27, -1.26, 2.56], "Ga90": [2.16, 2.25, -0.09], "Ga86": [0.88, -3.0, -0.01], "Ga58": [1.3, -1.28, -2.57], "Ga89": [3.06, -0.78, -0.08], "Al79": [-0.87, 3.04, -0.04], "Al56": [-1.78, -0.52, -2.61], "Al116": [-1.78, -0.51, 2.64], "N42": [-0.04, -0.03, -3.27], "N135": [3.53, 1.05, 4.48], "N132": [-2.7, 2.48, 4.5], "Al144": [-3.27, 0.78, 5.19], "N126": [-4.88, 0.2, 4.34], "Ga137": [-3.93, 3.88, 4.77], "Ga142": [5.32, 1.52, 4.78], "Ga140": [-1.37, -5.42, 5.08], "N124": [-3.13, -5.81, 4.3], "N121": [5.75, 3.33, 4.4], "O154": [-4.26, 0.97, 6.7], "O151": [-2.38, 5.11, 6.61], "Si178": [-4.06, 0.74, 8.29], "Si191": [-2.29, 5.3, 8.2]}}, "change of HSE06's formation energy in a cell of twice the area, eV": -0.16}], "agreement_of_the_functionals": {"formation_energies_of_one_sign": "8 of 8"}, "run_times": ["r²SCAN relaxation in our DFT code, 25 runs (265 to 266 atoms): 43 to 934 s each on 16 vCPUs (AMD EPYC, AMD EPYC 9755, Intel Xeon).", "search of the defect's forms with the learned potential PET-MAD, 2 runs (265 atoms): 242 to 339 s each on 16 vCPUs (AMD EPYC).", "r²SCAN single point with a search for lower states in our DFT code (266 atoms): 146 s on 16 vCPUs (AMD EPYC).", "r²SCAN rough single points on the proposed forms in our DFT code, 4 runs (265 atoms): 74 to 374 s each on 16 vCPUs (AMD EPYC, Intel Xeon).", "relaxations with a learned potential, and not DFT, 16 runs (265 atoms): 5 to 19 s each on one shared H100.", "r²SCAN relaxation in our DFT code, 38 runs (265 to 266 atoms): 11 to 45 s each on one H100.", "r²SCAN single point with a search for lower states in our DFT code, 11 runs (265 atoms): 15 to 29 s each on one H100.", "HSE06 relaxation in our DFT code, 24 runs (265 to 531 atoms): 18 to 119 s each on one H100.", "HSE06 single point with a search for lower states in our DFT code (266 atoms): 35 s on one H200.", "HSE06 single point with a search for lower states in our DFT code, 21 runs (265 atoms): 38 to 170 s each on one H100.", "HISS single point with a search for lower states in our DFT code, 9 runs (265 to 266 atoms): 53 to 126 s each on one H100.", "TASK single point with a search for lower states in our DFT code, 8 runs (265 atoms): 14 to 39 s each on one H100.", "TASK single point with a search for lower states in our DFT code (266 atoms): 122 s on 16 vCPUs (AMD EPYC).", "HSE06 relaxation in our DFT code (532 atoms): 41 s on one H200."]}